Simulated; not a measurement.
{"formula": "Ba3NiO4", "space_group": "R-3", "property": "band gap and magnetic moments under pressure", "method": {"name": "r²SCAN+U (U = 2.4 eV on Ni), from cells of slightly less and more volume with the shape and atoms relaxed, at 0 K", "program": "dft", "known_error": "In our tests of r²SCAN on nine mostly stiff crystals without moments, the gap's dE/d ln V was on average 1.0 eV from the measured one and its dE/dP 7 meV per GPa, though a soft crystal's error per GPa can be many times that, and those tests say nothing of a magnet's slopes."}, "notes": ["The remaining notes are on the crystal's structure and ground state.", "In our tests on oxides of divalent Mn or Ni, the gap in r²SCAN with a U was mostly too narrow, by up to 1.8 eV.", "r²SCAN+U can choose the wrong magnetic order, or give one to a crystal that really has none."], "structure": {"cell": {"a": 7.86, "c": 16.626}, "sites": [["Ba", "18f", 0.0028, 0.4162, 0.2515], ["Ni", "6c", 0, 0, 0.2416], ["O", "3a", 0, 0, 0], ["O", "3b", 0, 0, 0.5], ["O", "18f", 0.0011, 0.7665, 0.2512]], "relaxed_in": "r²SCAN+U (U = 2.4 eV on Ni)", "starting_structure": "a calculated one from the Materials Project"}, "values": {"gap_slope_with_pressure_meV_per_GPa": -18.8, "gap_slope_with_log_volume_eV": 1.43, "least_direct_gap_slope_with_log_volume_eV": 1.42, "log_moment_slope_with_log_volume": 0.06, "hydrostatic_bulk_modulus_GPa": 75.9}, "ground_state": {"method": "r²SCAN+U", "program": "dft", "energy_above_hull_meV_per_atom": null, "band_gap_eV": 2.31, "magnetic_order": "antiferromagnetic"}, "notes_on_the_results": {"notes": ["With 2% less and more volume (steps of 0.02 in ln V), and the shape and atoms relaxed, in the same magnetic order, the pressure changes by +1.59 and −1.44 GPa, which is a bulk modulus of 75.9 GPa. Each 1% of volume changes a by 0.26% and c by 0.49%.", "The r²SCAN+U gap changes by −29 meV when squeezed and by +28 meV when stretched, so dE/d ln V is 1.43 eV and dE/dP is −18.8 meV per GPa.", "The least direct gap changes by −29 meV when squeezed and by +28 meV when stretched, so its dE/d ln V is 1.42 eV and its dE/dP is −18.7 meV per GPa.", "The integral of the spin density's size, which is 0.27 μB per atom, changes by −0.12% when squeezed and by +0.11% when stretched, so d ln m/d ln V is 0.06.", "The remaining notes are on the crystal's structure and ground state.", "The crystal's relaxation began in space group R-3c with 16 atoms in the primitive cell, and didn't keep that symmetry."]}, "run_times": {"this_property": ["r²SCAN+U relaxation in a fixed cell, 5 runs (32 atoms, 81 k-points, spin-polarised): from 63 s (1 step) to 5.8 min (5 steps) on 16 vCPUs (Intel Xeon), summing to 17 min.", "r²SCAN+U single point, 3 runs (16 atoms, spin-polarised): from 67 s (5×5×5 k-mesh) to 90 s (162 k-points) on 4 vCPUs (Intel Xeon), summing to 4.0 min.", "r²SCAN+U single point with band energies, 3 runs (16 atoms, bands at 18 k-points, spin-polarised): from 92 s (5×5×5 k-mesh) to 1.9 min (162 k-points) on 4 vCPUs (Intel Xeon), summing to 5.0 min.", "Together these used 5.2 vCPU-hours."]}}